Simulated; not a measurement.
{"material": "ZnO with Se on 8.33% of the anion sites, stress-free", "wanted": "its permittivity, stiffness and piezoelectric constants", "series": ["ZnO with n Se on anion sites, in a cell of 48 formula units, stress-free: the number n changes"], "method": "Plane-wave PAW DFT in our DFT code, at 0 K, in a neutral periodic cell of 48 formula units, Zn48O44Se4, with a smooth cutoff centred at 570 eV (510 in HSE06). Structures were searched with the learned potential PET-MAD, and relaxed on the forces of r²SCAN+rVV10. Vacancies and guest anions are on the lowest sites that a search of the stress-free phase found. The cell's a and c are relaxed, and it keeps its hexagonal shape. Values in r²SCAN, PBEsol, LDA and HSE06 are each relaxed again in that functional, on its own lattice. Gaps are between the last filled and the first empty level on four k-points that include Γ, after a search for lower electronic states. Optical permittivities and Born charges are by perturbation theory, on k-points that our DFT code refines. The ions' harmonic response, the stiffness and the Berry phases are by finite differences on a shifted 2×2×2 k-mesh, and in HSE06 on those four points.", "definitions": "Permittivities are relative and at fixed strain, stiffnesses are at fixed field, and piezoelectric constants are the proper ones. All are those of one domain, with no part from moving walls, hopping defects or a change of phase. Axis 3 is c, from a cation to the anion that it bonds along c, and the tensors are averaged about it. d33f = e33/C33 and e31f = e31 − e33·C13/C33 are a clamped film's, kt² = e33²/(e33² + ε₀·ε33·C33), and the sound speed is the longitudinal one at open circuit. The effective polar frequency is that at which one vibration with all the Born charges' strength would give the ions' part of the permittivity. The shifts are means along axis 3, for a field or a strain along it, and linearity is tested only there. Coordinations are Hoppe's effective ones.", "known_errors": ["Mean errors of r²SCAN+rVV10 against measurements at room temperature, with marks that were set beforehand: undoped wurtzites' stiffness, 5% on 15 values (mark 10%); undoped wurtzites' piezoelectric constants, 17% on 6 values (mark 20%); undoped wurtzites' static permittivity, 8% on 5 values (mark 15%); d33 in wurtzite alloys other than AlScN, 57% on 4 values (mark 30%), which misses; their gain in d33, 37% on 6 changes with doping (mark 50%); wurtzites' optical permittivity, 12% on 11 values (mark 10%) and 37% on 5 changes with doping (mark 50%), which misses.", "For ZnO and its alloys alone, the sizes were off by these amounts: static permittivity +12 to +18% (2 values); constants e +9 to +43% (3 values); constants d +71 to +122% (2 values); stiffness −19 to +14% (5 values); optical permittivity +13 to +20% (7 values).", "Most alloys' measured values are films' or resonators', and laboratories differ by up to about half, so that error may not all be the method's. Strained films, GaN's piezoelectric constants and hosts other than AlN, GaN and ZnO weren't checked against measurements.", "Against denser k-meshes, in three alloys, the semilocal permittivities, stiffnesses and e33 moved by 0.2% at most, and the shears' e by under 2%.", "In 8 polar cells VASP, along our DFT code's patterns of shifts, differed on average by 12.6% in the ions' part of ε33, 1.2% in e33 and 0.3% in C33.", "In 12 nitride alloys, the standard deviation between two or three quasi-random arrangements was 0 to 8% in e33, 1 to 12% in d33f and 0 to 5% in ε33."], "phases": {"wurtzite": {"static_permittivity_33": {"r²SCAN+rVV10": 10.5, "r²SCAN": 10.63, "PBEsol": 12.0, "LDA": 11.28, "HSE06": 10.04}, "static_permittivity_11": {"r²SCAN+rVV10": 9.32, "r²SCAN": 9.42, "PBEsol": 10.64, "LDA": 10.03, "HSE06": 8.78}, "optical_permittivity_33": {"r²SCAN+rVV10": 4.88, "r²SCAN": 4.83, "PBEsol": 5.84, "LDA": 5.65, "HSE06": 4.2}, "optical_permittivity_11": {"r²SCAN+rVV10": 4.67, "r²SCAN": 4.62, "PBEsol": 5.6, "LDA": 5.41, "HSE06": 4.03}, "e33_C_per_m2": {"r²SCAN+rVV10": 1.26, "r²SCAN": 1.2, "PBEsol": 1.22, "LDA": 1.29, "HSE06": 1.11}, "e31_C_per_m2": {"r²SCAN+rVV10": -0.59, "r²SCAN": -0.56, "PBEsol": -0.56, "LDA": -0.6, "HSE06": -0.49}, "e15_C_per_m2": {"r²SCAN+rVV10": -0.49, "r²SCAN": -0.46, "PBEsol": -0.45, "LDA": -0.49, "HSE06": -0.4}, "d33_pm_per_V": {"r²SCAN+rVV10": 11.6, "r²SCAN": 10.9, "PBEsol": 11.4, "LDA": 11.3, "HSE06": 9.4}, "d31_pm_per_V": {"r²SCAN+rVV10": -5.9, "r²SCAN": -5.5, "PBEsol": -5.8, "LDA": -5.8, "HSE06": -4.6}, "d15_pm_per_V": {"r²SCAN+rVV10": -13.9, "r²SCAN": -12.5, "PBEsol": -13.2, "LDA": -13.4, "HSE06": -10.0}, "d33f_pm_per_V": {"r²SCAN+rVV10": 5.83, "r²SCAN": 5.62, "PBEsol": 5.87, "LDA": 5.64, "HSE06": 5.26}, "e31f_C_per_m2": {"r²SCAN+rVV10": -1.21, "r²SCAN": -1.13, "PBEsol": -1.15, "LDA": -1.23, "HSE06": -0.99}, "thickness_coupling_kt2_percent": {"r²SCAN+rVV10": 7.3, "r²SCAN": 6.7, "PBEsol": 6.3, "LDA": 6.8, "HSE06": 6.2}, "C33_GPa": {"r²SCAN+rVV10": 217, "r²SCAN": 214, "PBEsol": 208, "LDA": 229, "HSE06": 211}, "C11_GPa": {"r²SCAN+rVV10": 193, "r²SCAN": 191, "PBEsol": 184, "LDA": 202, "HSE06": 192}, "C12_GPa": {"r²SCAN+rVV10": 118, "r²SCAN": 113, "PBEsol": 110, "LDA": 123, "HSE06": 107}, "C13_GPa": {"r²SCAN+rVV10": 107, "r²SCAN": 102, "PBEsol": 100, "LDA": 112, "HSE06": 95}, "C44_GPa": {"r²SCAN+rVV10": 35, "r²SCAN": 37, "PBEsol": 34, "LDA": 36, "HSE06": 40}, "sound_speed_along_c_km_per_s": {"r²SCAN+rVV10": 6.34, "r²SCAN": 6.31, "PBEsol": 6.19, "LDA": 6.39, "HSE06": 6.28}, "gap_eV": {"r²SCAN+rVV10": 1.17, "r²SCAN": 1.2, "PBEsol": 0.66, "LDA": 0.73, "HSE06": 2.24}, "lattice_constants_A": {"r²SCAN+rVV10": [3.282, 5.298], "r²SCAN": [3.294, 5.313], "PBEsol": [3.287, 5.308], "LDA": [3.244, 5.248], "HSE06": [3.31, 5.321]}, "what_explains_them_in_r²SCAN+rVV10": {"c_over_a": 1.614, "mean_u": 0.3789, "least_and_most_buckling_of_a_column_A": [0.23, 0.72], "volume_per_cation_site_A3": 24.72, "density_g_per_cm3": 5.82, "by_element": {"Zn": {"coordination": 3.8, "bond_A": 1.982, "bader_charge_e": 1.25, "born_charge_11_33_e": [2.1, 2.2], "shift_against_O_pm_per_MV_per_cm": 0.35, "shift_against_O_pm_per_percent_of_strain": 1.33}, "O": {"coordination": 4.0, "bond_A": 1.976, "bader_charge_e": -1.28, "born_charge_11_33_e": [-2.17, -2.23]}, "Se": {"coordination": 4.3, "bond_A": 2.397, "bader_charge_e": -0.9, "born_charge_11_33_e": [-1.34, -1.87], "shift_against_O_pm_per_MV_per_cm": 0.15, "shift_against_O_pm_per_percent_of_strain": -0.01}}, "vacancies'_and_guest_anions'_sites": [{"what": "Se", "bonded_sites": ["Zn", "Zn", "Zn", "Zn"]}, {"what": "Se", "bonded_sites": ["Zn", "Zn", "Zn", "Zn"]}, {"what": "Se", "bonded_sites": ["Zn", "Zn", "Zn", "Zn"]}, {"what": "Se", "bonded_sites": ["Zn", "Zn", "Zn", "Zn"]}], "effective_polar_frequency_11_33_per_cm": [382, 359], "ions'_part_of_the_permittivity_33": {"linear": 5.62, "between fields of ±1 MV/cm": 5.62}, "with_the_ions_clamped": {"e33_C_per_m2": -0.64, "C33_GPa": 297}, "ions'_part_of_e33_C_per_m2": {"linear": 1.91, "between strains of ±0.5%": 1.91}}}}, "changes": {"from": "ZnO, stress-free", "the wurtzite phase's static permittivity along c": {"r²SCAN+rVV10": 0.98, "r²SCAN": 0.98, "PBEsol": 1.14, "LDA": 1.17, "HSE06": 1.0, "methods_agree_on_the_sign": "yes"}, "the wurtzite phase's e33, in C/m²": {"r²SCAN+rVV10": -0.07, "r²SCAN": -0.06, "PBEsol": -0.03, "LDA": -0.03, "HSE06": -0.05, "methods_agree_on_the_sign": "yes"}, "the wurtzite phase's d33 with its plane clamped, in pm/V": {"r²SCAN+rVV10": -0.12, "r²SCAN": -0.09, "PBEsol": 0.12, "LDA": 0.13, "HSE06": -0.04, "methods_agree_on_the_sign": "no"}, "the wurtzite phase's thickness coupling kt², in %": {"r²SCAN+rVV10": -1.3, "r²SCAN": -1.1, "PBEsol": -0.6, "LDA": -0.7, "HSE06": -0.9, "methods_agree_on_the_sign": "yes"}, "the wurtzite phase's C33, in GPa": {"r²SCAN+rVV10": -6, "r²SCAN": -7, "PBEsol": -9, "LDA": -10, "HSE06": -8, "methods_agree_on_the_sign": "yes"}}, "r²SCAN+rVV10_structure_of_the_wurtzite_phase": {"cell_A": [[9.847, 0.0, 0.0], [0.0, 11.371, 0.0], [0.0, 0.0, 10.596]], "fractional_positions": {"Zn": "0.0007 0.9871 0.0040; 0.1645 0.2511 0.9536; 0.9728 0.1449 0.2532; 0.1688 0.4505 0.2534; 0.0007 0.9871 0.5040; 0.1645 0.2511 0.4536; 0.9727 0.1449 0.7532; 0.1688 0.4504 0.7534; 0.0272 0.5217 0.0032; 0.1737 0.7570 0.0056; 0.9993 0.6796 0.2540; 0.1693 0.9189 0.2538; 0.0272 0.5217 0.5032; 0.1737 0.7570 0.5056; 0.9993 0.6796 0.7540; 0.1693 0.9189 0.7538; 0.3345 0.0029 0.0038; 0.5017 0.2506 0.0026; 0.3606 0.1531 0.2531; 0.4983 0.4160 0.2526; 0.3345 0.0029 0.5038; 0.5017 0.2506 0.5026; 0.3606 0.1531 0.7531; 0.4983 0.4160 0.7526; 0.3366 0.5050 0.0055; 0.4966 0.7545 0.0058; 0.3370 0.6750 0.2555; 0.5034 0.9122 0.2558; 0.3366 0.5050 0.5055; 0.4966 0.7545 0.5058; 0.3370 0.6750 0.7555; 0.5034 0.9122 0.7558; 0.6630 0.9917 0.0055; 0.8312 0.2162 0.0034; 0.6634 0.1616 0.2555; 0.8355 0.4156 0.2036; 0.6630 0.9917 0.5055; 0.8312 0.2162 0.5034; 0.6634 0.1616 0.7555; 0.8355 0.4156 0.7036; 0.6394 0.5135 0.0031; 0.8307 0.7477 0.0038; 0.6655 0.6638 0.2538; 0.8263 0.9097 0.2556; 0.6394 0.5135 0.5031; 0.8307 0.7477 0.5038; 0.6655 0.6638 0.7538; 0.8263 0.9097 0.7556", "O": "0.9946 0.9836 0.1910; 0.9977 0.1480 0.4362; 0.1765 0.4281 0.4360; 0.9946 0.9835 0.6910; 0.9977 0.1480 0.9362; 0.1764 0.4280 0.9360; 0.0023 0.5186 0.1862; 0.1703 0.7535 0.1928; 0.0054 0.6831 0.4410; 0.1718 0.9192 0.4412; 0.0023 0.5186 0.6862; 0.1703 0.7535 0.6928; 0.0054 0.6831 0.9410; 0.1718 0.9192 0.9412; 0.3394 0.9919 0.1908; 0.5089 0.2518 0.1898; 0.3417 0.1641 0.4370; 0.4911 0.4149 0.4398; 0.3394 0.9919 0.6908; 0.5089 0.2518 0.6898; 0.3417 0.1641 0.9370; 0.4911 0.4149 0.9398; 0.3422 0.5122 0.1913; 0.5033 0.7504 0.1921; 0.3343 0.6703 0.4429; 0.4967 0.9163 0.4421; 0.3422 0.5122 0.6913; 0.5033 0.7504 0.6921; 0.3343 0.6703 0.9429; 0.4967 0.9163 0.9421; 0.6657 0.9964 0.1929; 0.8236 0.2386 0.1860; 0.6578 0.1545 0.4413; 0.6657 0.9964 0.6929; 0.8235 0.2386 0.6860; 0.6578 0.1545 0.9413; 0.6583 0.5026 0.1870; 0.8282 0.7475 0.1912; 0.6606 0.6748 0.4408; 0.8297 0.9132 0.4428; 0.6583 0.5026 0.6870; 0.8282 0.7475 0.6912; 0.6606 0.6748 0.9408; 0.8297 0.9132 0.9428", "Se": "0.1635 0.2527 0.1823; 0.1635 0.2527 0.6823; 0.8365 0.4140 0.4323; 0.8365 0.4140 0.9323"}}, "run_times": ["one phase's search with PET-MAD, and its r²SCAN+rVV10 relaxations in our DFT code, 2 runs (96 atoms): 326 to 865 s each on 8 vCPUs (AMD EPYC).", "r²SCAN+rVV10 relaxations and responses to fields and strains, for 1 phase, in our DFT code (96 atoms): 5,473 s on 16 vCPUs (AMD EPYC).", "the phases relaxed again in r²SCAN, in our DFT code, with steps from PET-MAD (96 atoms): 43 s on 8 vCPUs (AMD EPYC).", "r²SCAN relaxations and responses to fields and strains, for 1 phase, in our DFT code (96 atoms): 5,513 s on 16 vCPUs (Intel Xeon).", "the phases relaxed again in PBEsol, in our DFT code, with steps from PET-MAD (96 atoms): 72 s on 8 vCPUs (Intel Xeon).", "PBEsol relaxations and responses to fields and strains, for 1 phase, in our DFT code (96 atoms): 2,544 s on 16 vCPUs (AMD EPYC).", "the phases relaxed again in LDA, in our DFT code, with steps from PET-MAD (96 atoms): 117 s on 8 vCPUs (Intel Xeon).", "LDA relaxations and responses to fields and strains, for 1 phase, in our DFT code (96 atoms): 3,823 s on 16 vCPUs (Intel Xeon).", "HSE06 relaxations and responses to fields and strains, for 1 phase, in our DFT code (96 atoms): 9,606 s on 16 vCPUs (Intel Xeon)."]}